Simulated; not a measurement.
{"material": "MoP on 6H-SiC(0001)", "family": "contacts to silicon carbide", "design": {"semiconductor": "6H-SiC", "face": "(0001)", "contact": "MoP"}, "name": "MoP on 6H-SiC(0001)", "semiconductor": "6H-SiC", "semiconductor_face": "(0001)", "contact": "MoP", "contact_structure": "relaxed from COD 1539074", "contact_space_group": "P-6m2", "spin": "none, so any magnetic order is left out", "terminating_element": null, "segregated_element": null, "method": "Periodic cells of alternating semiconductor and contact, each with two interfaces and its own orientation of the contact, which takes the strain. The learned potential PET-MAD chose each cell's endings and arrangement. Our DFT code then relaxed all but the semiconductor's middle in r²SCAN (PAW, 480 eV). A barrier joins r²SCAN's Fermi level to the bulk's HSE06 band edges through the electrostatic potential in that middle, with spin–orbit coupling in the valence edge. It is the named face's, and the interface energy is the mean of that face's and the opposite one's. The interface energy is against the bulk semiconductor and the strained contact, whose strain energy is the learned potential's, at the chemical potentials given, which are in the middle of any range that is left free, and against the pure element for any added atoms. That with no reservoir has each cell at the potentials that favour it least, of those that the two crystals allow. A relaxation has settled once its forces are under 0.12 eV/Å and the next step promises under 0.03 eV, or once they are under 0.35 eV/Å and two steps have gained under 0.03 eV.", "check_against_measurements": {"summary": "This method failed its comparison with measurements on such contacts. Against 8 published barriers of cleanly laid or reacted contacts on bare 6H-SiC, it was 0.39 eV off (root mean square), and 0.18 eV too high on average. Seven more, on oxygen-covered 3C-SiC, were 0.71 eV too low. Over all 15, the difference between two contacts was 0.51 eV off, which is worse than the 0.41 eV of predicting none, and had the right sign in only 12 of 23 pairs that differ by 0.2 eV or more. Most compounds, and interface energies, are unchecked. The calculated gaps are 0.11 to 0.14 eV under the measured ones in Hara's thesis (Kyoto University). So these values are this method's, and aren't known to be a real contact's.", "properties": {}}, "notes": ["with one cell, the barrier is that of the arrangement found, and another search could give a different one", "on this polar face the barrier is rough, as the potential's slope in the semiconductor's middle is followed in a straight line to the face", "every interface is clean and at 0 K; the search lets the outer 3 to 4 Å of each crystal mix, which for a reactive metal can take up most or all of the contact, as that may be only 11 Å thick", "the search is short and can miss the lowest arrangement, and the barriers have no image lowering or band bending", "the k-mesh is shifted to leave out the zone's centre, so states at a band's very edge aren't sampled; a negative barrier means that the Fermi level lies in the band, and its size is rough", "VASP supplied the band edges' small steps from the k-mesh to the true extrema, and the spin–orbit shift", "the search could add or remove outer atoms, so the element that meets the contact needn't be the one that usually ends this face"], "electron_barrier_eV": 0.12, "hole_barrier_eV": 2.79, "hse06_band_gap_eV": 2.91, "interface_energy_J_per_m2": 1.3, "interface_energy_with_no_reservoir_J_per_m2": 1.99, "values_are": "means over the cells", "cells_without_a_result": 0, "barrier_standard_error_eV": 0.27, "barrier_standard_error_is": "from the 0.27 eV by which such a contact's cells usually scatter", "chemical_potentials_against_the_elements_eV": {"Si": -0.36, "C": -0.36, "Mo": -0.71, "P": -0.71}, "cells": [{"contact_face": "(0001)", "contact_strains_percent": [-4.9, -4.9], "area_angstrom2": 24.6, "formula": "C27Mo12P15Si27", "electron_barrier_eV": 0.12, "hole_barrier_eV": 2.79, "interface_energy_J_per_m2": 1.3, "rough_electron_barrier_at_the_opposite_face_eV": -0.17, "k_mesh": [6, 6, 1], "largest_force_eV_per_angstrom": 0.074, "relaxation_settled": true, "thickest_mixed_layer_angstrom": 0.0, "contact_atoms": 27, "contact_atoms_over_3.6_angstrom_from_the_semiconductors": 21, "structure_from_the_learned_potential": {"lattice_angstrom": [[0.0, 5.329, 0.0], [-4.615, -2.664, 0.0], [1.546, 0.886, 37.848]], "species": ["P", "P", "P", "Mo", "Mo", "Mo", "P", "P", "P", "C", "C", "C", "Si", "Si", "Si", "C", "C", "C", "Si", "Si", "Si", "C", "C", "C", "Si", "Si", "Si", "C", "C", "C", "Si", "Si", "Si", "C", "C", "C", "Si", "Si", "Si", "C", "C", "C", "Si", "Si", "Si", "C", "C", "C", "Si", "Si", "Si", "C", "C", "C", "Si", "Si", "Si", "C", "C", "C", "Si", "Si", "Si", "P", "P", "P", "Mo", "Mo", "Mo", "P", "P", "P", "Mo", "Mo", "Mo", "P", "P", "P", "Mo", "Mo", "Mo"], "cartesian_positions_angstrom": [[-3.079, -1.773, -15.423], [-1.541, 0.892, -15.423], [-4.617, 0.892, -15.423], [-1.541, -0.888, -13.77], [-4.617, -0.888, -13.77], [-3.079, 1.777, -13.77], [-3.078, -1.776, -12.217], [-1.54, 0.888, -12.217], [-4.616, 0.888, -12.217], [-1.536, 0.885, -10.388], [-3.075, 3.55, -10.389], [-4.613, 0.885, -10.388], [-3.075, 1.773, -9.734], [-4.614, -0.891, -9.734], [-1.537, 4.438, -9.734], [-3.077, 1.775, -7.876], [-4.615, -0.889, -7.876], [-1.538, -0.889, -7.876], [-4.615, -2.665, -7.224], [-1.539, 2.664, -7.224], [-3.077, -0.001, -7.224], [-3.078, 0.001, -5.349], [-0.001, 0.001, -5.349], [-1.539, 2.666, -5.349], [-0.0, 1.778, -4.71], [-1.539, 4.442, -4.71], [-3.077, 1.778, -4.71], [0.0, 1.776, -2.831], [-1.538, 4.441, -2.831], [-3.077, 1.776, -2.831], [-1.538, 0.888, -2.204], [-3.077, -1.776, -2.204], [0.0, 3.553, -2.204], [-1.538, 0.888, -0.317], [-3.077, -1.776, -0.317], [0.0, 3.553, -0.317], [-3.077, 0.0, 0.314], [0.0, 0.0, 0.314], [-1.538, 2.664, 0.314], [-3.077, 0.0, 2.206], [0.0, 0.0, 2.206], [-1.538, 2.664, 2.206], [-1.538, 0.888, 2.831], [-3.077, -1.776, 2.831], [0.0, 3.553, 2.831], [-1.539, 0.889, 4.728], [-3.077, -1.776, 4.727], [-0.0, 3.553, 4.727], [-0.001, 1.777, 5.341], [-1.539, 4.441, 5.341], [-3.077, 1.777, 5.341], [-1.539, 4.443, 7.249], [-3.077, 1.778, 7.249], [-4.616, -0.886, 7.249], [-3.077, 0.002, 7.852], [-4.616, 2.667, 7.852], [-1.539, 2.667, 7.852], [-1.539, 2.667, 9.781], [-3.077, 0.002, 9.782], [-4.615, 2.667, 9.781], [-1.538, 4.443, 10.373], [-4.615, -0.885, 10.373], [-3.076, 1.779, 10.373], [-3.073, 1.78, 12.643], [-1.535, 4.445, 12.643], [-4.611, -0.884, 12.643], [-1.535, 2.669, 14.228], [-3.073, 0.005, 14.228], [-4.612, 2.669, 14.228], [-4.611, -0.883, 15.866], [-1.535, 4.446, 15.866], [-3.073, 1.782, 15.866], [-3.072, 0.005, 17.503], [-4.611, 2.669, 17.503], [-1.534, 2.669, 17.503], [-1.533, 4.445, 19.146], [-3.072, 1.781, 19.146], [-4.61, -0.884, 19.146], [-3.071, 0.003, 20.798], [-4.61, 2.667, 20.798], [-1.533, 2.667, 20.798]]}, "structure_relaxed_in_r2scan": {"lattice_angstrom": [[0.0, 5.329, 0.0], [-4.615, -2.664, 0.0], [1.54, 0.888, 37.845]], "species": ["P", "P", "P", "Mo", "Mo", "Mo", "P", "P", "P", "C", "C", "C", "Si", "Si", "Si", "C", "C", "C", "Si", "Si", "Si", "C", "C", "C", "Si", "Si", "Si", "C", "C", "C", "Si", "Si", "Si", "C", "C", "C", "Si", "Si", "Si", "C", "C", "C", "Si", "Si", "Si", "C", "C", "C", "Si", "Si", "Si", "C", "C", "C", "Si", "Si", "Si", "C", "C", "C", "Si", "Si", "Si", "P", "P", "P", "Mo", "Mo", "Mo", "P", "P", "P", "Mo", "Mo", "Mo", "P", "P", "P", "Mo", "Mo", "Mo"], "cartesian_positions_angstrom": [[-3.081, -1.774, -15.423], [-1.543, 0.891, -15.423], [-4.62, 0.891, -15.423], [-1.541, -0.887, -13.762], [-4.618, -0.887, -13.762], [-3.079, 1.778, -13.762], [-3.078, -1.775, -12.216], [-1.54, 0.889, -12.216], [-4.616, 0.889, -12.216], [-1.538, 0.888, -10.381], [-3.076, 3.552, -10.381], [-4.614, 0.888, -10.381], [-3.076, 1.776, -9.755], [-4.614, -0.888, -9.755], [-1.537, 4.441, -9.755], [-3.076, 1.776, -7.874], [-4.615, -0.887, -7.874], [-1.538, -0.888, -7.874], [-4.614, -2.664, -7.235], [-1.538, 2.665, -7.235], [-3.076, -0.0, -7.235], [-3.076, -0.001, -5.346], [0.001, -0.001, -5.346], [-1.537, 2.663, -5.346], [0.001, 1.775, -4.714], [-1.538, 4.44, -4.714], [-3.076, 1.775, -4.714], [0.0, 1.776, -2.831], [-1.538, 4.441, -2.831], [-3.077, 1.776, -2.831], [-1.538, 0.888, -2.204], [-3.077, -1.776, -2.204], [0.0, 3.553, -2.204], [-1.538, 0.888, -0.317], [-3.077, -1.776, -0.317], [0.0, 3.553, -0.317], [-3.077, 0.0, 0.314], [0.0, 0.0, 0.314], [-1.538, 2.664, 0.314], [-3.077, 0.0, 2.206], [0.0, 0.0, 2.206], [-1.538, 2.664, 2.206], [-1.538, 0.888, 2.831], [-3.077, -1.776, 2.831], [0.0, 3.553, 2.831], [-1.537, 0.888, 4.72], [-3.075, -1.777, 4.72], [0.001, 3.552, 4.72], [0.001, 1.776, 5.346], [-1.537, 4.441, 5.346], [-3.076, 1.776, 5.346], [-1.538, 4.44, 7.237], [-3.076, 1.775, 7.236], [-4.615, -0.889, 7.236], [-3.076, -0.001, 7.867], [-4.614, 2.663, 7.867], [-1.538, 2.664, 7.867], [-1.537, 2.663, 9.765], [-3.076, -0.001, 9.764], [-4.614, 2.663, 9.764], [-1.538, 4.439, 10.385], [-4.613, -0.89, 10.385], [-3.076, 1.775, 10.385], [-3.079, 1.778, 12.62], [-1.54, 4.442, 12.62], [-4.617, -0.887, 12.62], [-1.54, 2.666, 14.214], [-3.078, 0.001, 14.214], [-4.616, 2.666, 14.214], [-4.618, -0.886, 15.854], [-1.542, 4.443, 15.854], [-3.08, 1.778, 15.854], [-3.076, 0.0, 17.504], [-4.614, 2.665, 17.504], [-1.538, 2.665, 17.504], [-1.539, 4.442, 19.141], [-3.077, 1.777, 19.141], [-4.616, -0.887, 19.141], [-3.076, 0.0, 20.777], [-4.614, 2.665, 20.777], [-1.538, 2.665, 20.777]]}}], "notes_on_the_results": {"notes": ["the search could add or remove atoms at the chemical potentials given, as if from a reservoir, and the interface energy includes what that gained; had the two crystals been their only source, with pure elements left over, the same cells would give 1.99 J/m², or less if those elements reacted in turn"]}, "run_times": ["structure search with the learned potential PET-MAD, 3 runs (81 to 173 atoms): 459 to 1,041 s each on 16 vCPUs (AMD EPYC).", "r²SCAN relaxation in our DFT code (81 atoms): 98 s on 16 vCPUs (Intel Xeon).", "r²SCAN single point in our DFT code (81 atoms): 232 s on 16 vCPUs (Intel Xeon)."]}